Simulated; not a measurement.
{"formula": "Sc6SbP3S2", "space_group": "C2/m", "property": "relaxed structure and formation energy", "method": {"name": "r²SCAN", "program": "dft", "known_error": "On compounds other than oxides and halides in our tests, it missed measured formation enthalpies by 0.06 eV per atom and volumes by 1.6% on average. Its competing phases and elements may have used any of our builds. Put on one zero, their energies agreed within 0.13 meV per atom in nine of ten, but about one magnetic run in fifty ended in another state."}, "notes": ["A learned potential took the relaxation's first steps, and DFT finished it. No distortion of lower symmetry was looked for, except any that an order of spins or orbitals brings, so the crystal may be unstable against one.", "The values with spin–orbit coupling rest on a further run, with no atom moved. All the others leave it out.", "The hull is built from a list of measured and predicted phases of these elements, in the same method. Most of those were relaxed by a learned potential and then loosely by DFT, which in a few left the potential's cell as it was.", "In our tests the cohesive energies of 22 transition metals missed by 0.4 eV per atom on average, and a compound carries its elements' errors in proportion.", "The states at the Fermi level are averaged over about 0.1 eV.", "A label such as Sc1 counts that element's sites, in the structure's order.", "Our list of phases has no other structure of this formula, so none was compared."], "structure": {"cell": {"a": 16.608, "b": 3.795, "c": 7.657, "beta": 103.59}, "sites": [["Sc", "4i", 0.1656, 0, 0.5896], ["Sc", "4i", 0.1751, 0, 0.0819], ["Sc", "4i", 0.5006, 0, 0.7294], ["Sb", "2a", 0, 0, 0], ["P", "2c", 0, 0, 0.5], ["P", "4i", 0.3345, 0, 0.1688], ["S", "4i", 0.3305, 0, 0.6619]], "relaxed_in": "r²SCAN", "before_relaxation": {"source": "a calculated one from the Alexandria database", "space_group": "C2/m", "cell": {"a": 16.601, "b": 3.792, "c": 7.673, "beta": 103.55}, "sites": [["Sc", "4i", 0.1658, 0, 0.5906], ["Sc", "4i", 0.176, 0, 0.0829], ["Sc", "4i", 0.4997, 0, 0.7275], ["Sb", "2a", 0, 0, 0], ["P", "2c", 0, 0, 0.5], ["P", "4i", 0.3353, 0, 0.1682], ["S", "4i", 0.3305, 0, 0.6619]]}}, "values": {"formation_energy_eV_per_atom": -1.746, "energy_above_hull_meV_per_atom": 46, "cohesive_energy_eV_per_atom": 5.31, "band_gap_eV": 0.0, "states_at_fermi_level_per_eV_per_atom": 0.32, "unenhanced_sommerfeld_coefficient_mJ_per_K2_per_mol_of_atoms": 0.75, "density_g_per_cm3": 3.88, "volume_Å3_per_atom": 19.55, "magnetic_order": "none", "formation_energy_with_spin_orbit_eV_per_atom": -1.746, "band_gap_with_spin_orbit_eV": 0.0, "states_at_fermi_level_with_spin_orbit_per_eV_per_atom": 0.32, "dimensions_of_bonding": 3, "is_polar": false, "nearest_neighbours_Å": {"Sc–P": 2.57, "Sc–S": 2.66, "Sc–Sb": 2.81}, "neighbours": {"Sc1": "3 P (2 at 2.65 and 1 at 2.67 Å), 3 S (1 at 2.66 and 2 at 2.72 Å) and 12 Sc at 3.69 to 3.93 Å [ScP₃S₃ octahedron]", "Sc2": "3 P (1 at 2.57 and 2 at 2.68 Å), 2 S at 2.75 Å, 1 Sb at 2.83 Å and 2 Sc at 3.58 Å", "Sc3": "3 P (2 at 2.58 and 1 at 2.67 Å), 1 S at 2.75 Å, 2 Sb at 2.81 Å and 7 Sc at 3.51 to 3.79 Å", "Sb": "6 Sc (4 at 2.81 and 2 at 2.83 Å) [octahedron, angles 85 to 95°]", "P1": "6 Sc (4 at 2.58 and 2 at 2.67 Å)", "P2": "6 Sc at 2.57 to 2.68 Å", "S": "6 Sc (1 at 2.66, 2 at 2.72 and 3 at 2.75 Å)"}, "shortest_distances_of_other_pairs_Å": {"Sb–Sb": 3.79}, "lowest_mixture_of_other_formulas": [{"formula": "Sc3P2S", "space_group": "Immm", "share_of_atoms": 0.5, "formation_energy_eV_per_atom": -1.899, "structure_is_from": "OQMD"}, {"formula": "Sc2PS", "space_group": "R-3m", "share_of_atoms": 0.333, "formation_energy_eV_per_atom": -1.966, "structure_is_by_analogy": true}, {"formula": "ScSb", "space_group": "Fm-3m", "share_of_atoms": 0.167, "formation_energy_eV_per_atom": -1.121, "structure_is_from": "the Materials Project"}], "energy_above_that_mixture_meV_per_atom": 46}, "notes_on_the_results": {"notes": ["Through its 3 P and 3 S, Sc1 shares edges with 12 Sc, and corners with 6 Sc (Sc–P/S–Sc 177 to 180°). Through its 3 P and 2 S, Sc2 shares edges with 8 Sc, and corners with 9 Sc (Sc–P/S–Sc 94 to 179°). Through its 3 P and 1 S, Sc3 shares edges with 5 Sc, and corners with 10 Sc (Sc–P/S–Sc 94 to 180°). That count leaves out Sb.", "The formation energy is relative to hcp Sc (ferromagnetic in r²SCAN, unlike the real metal; the moments lower that metal by about 40 meV per Sc atom), rhombohedral Sb, black P (measured enthalpies usually start from red P or else from white P, which lies higher) and orthorhombic S₈.", "No lower state came from starting with parallel spins."]}, "run_times": {"relaxation_and_ground_state": ["The learned potential PET-MAD, first guess at the structure, which DFT may not use (12 atoms): 12 s on 4 vCPUs (AMD EPYC).", "r²SCAN single point, 2 runs (12 atoms): 14 s (36 k-points, spin-polarised) and 15 s (135 k-points, light settings) on 4 vCPUs (AMD EPYC).", "r²SCAN single point, 3 runs (12 atoms): from 6 s (135 k-points, spin-polarised, light settings) to 13 s (450 k-points) on 16 vCPUs (AMD EPYC), summing to 27 s.", "r²SCAN relaxation (12 atoms, 160 k-points, 5 steps): 14 s on 16 vCPUs (AMD EPYC).", "r²SCAN single point with band energies (12 atoms, 192 k-points, bands at 282 k-points): 13 s on 16 vCPUs (Intel Xeon).", "r²SCAN single point with density of states (12 atoms, 96 k-points, 768-point k-mesh for the density of states): 12 s on 16 vCPUs (AMD EPYC).", "r²SCAN+SOC single point with density of states (12 atoms, 96 k-points, 768-point k-mesh for the density of states): 41 s on 16 vCPUs (AMD EPYC).", "Together these used 31 vCPU-minutes."]}}